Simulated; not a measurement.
{"formula": "Ag2MnCl4", "space_group": "I-42m", "property": "relaxed structure and formation energy", "method": {"name": "r²SCAN+U+rVV10 (U = 1.7 eV on Mn)", "program": "dft", "known_error": "On oxides and halides with a U in our tests, it missed measured formation enthalpies by 0.03 eV per atom and volumes by 2% on average. Its competing phases and elements may have used any of our builds. Put on one zero, their energies agreed within 0.13 meV per atom in nine of ten, but about one magnetic run in fifty ended in another state."}, "notes": ["A learned potential took the relaxation's first steps, and DFT finished it. No distortion of lower symmetry was looked for, except any that an order of spins or orbitals brings, so the crystal may be unstable against one.", "The hull is built from a list of measured and predicted phases of these elements, in the same method. Most of those were relaxed by a learned potential and then loosely by DFT, which in a few left the potential's cell as it was.", "The energies of the metals with a U, and of O₂, F₂ and Cl₂, each have a shift that is fitted to measured formation enthalpies.", "The formation energy is relative to fcc Ag, Mn's fitted energy and Cl₂'s fitted energy.", "Its gap is called direct or indirect in the zone of the magnetic cell, which is twice as large as the crystal's primitive cell and folds its bands.", "In our tests on five chlorides and bromides, the gap in r²SCAN with a U was up to 1.5 eV too narrow.", "r²SCAN+U+rVV10 can choose the wrong magnetic order, or give one to a crystal that really has none."], "caution": "Some of these results are doubtful; see the notes after them.", "structure": {"cell": {"a": 5.434, "c": 12.108}, "sites": [["Ag", "4d", 0, 0.5, 0.25], ["Mn", "2a", 0, 0, 0], ["Cl", "8i", 0.2577, 0.2577, 0.1087]], "relaxed_in": "r²SCAN+U+rVV10 (U = 1.7 eV on Mn)", "before_relaxation": {"source": "a calculated one from the Alexandria database", "space_group": "I-42m", "cell": {"a": 6.092, "c": 11.054}, "sites": [["Ag", "4d", 0, 0.5, 0.25], ["Mn", "2a", 0, 0, 0], ["Cl", "8i", 0.2301, 0.2301, 0.1167]]}}, "values": {"formation_energy_eV_per_atom": -0.958, "energy_above_hull_meV_per_atom": 96, "band_gap_eV": 2.61, "gap_is_direct": true, "least_direct_gap_eV": 2.61, "density_g_per_cm3": 3.83, "volume_Å3_per_atom": 25.54, "magnetic_order": "antiferromagnetic", "kind_of_order_is_decided_in_this_method": false, "net_moment_μB_per_formula_unit": 0.0, "dimensions_of_bonding": 3, "is_polar": false, "nearest_neighbours_Å": {"Mn–Cl": 2.38, "Ag–Cl": 2.57}, "neighbours": {"Ag": "4 Cl at 2.57 Å [AgCl₄ tetrahedron, angles 97 to 116°]", "Mn": "4 Cl at 2.38 Å [MnCl₄ tetrahedron]", "Cl": "1 Mn at 2.38 Å and 2 Ag at 2.57 Å"}, "shortest_distances_of_other_pairs_Å": {"Ag–Ag": 3.84}, "lowest_mixture_of_other_formulas": [{"formula": "AgCl", "space_group": "Fm-3m", "share_of_atoms": 0.571, "formation_energy_eV_per_atom": -0.617, "structure_is_from": "the Materials Project"}, {"formula": "MnCl2", "space_group": "R-3m", "share_of_atoms": 0.429, "formation_energy_eV_per_atom": -1.635, "structure_is_from": "the Materials Project"}], "energy_above_that_mixture_meV_per_atom": 96}, "notes_on_the_results": {"notes": ["The lowest orders that were compared lie within 1 meV per magnetic atom of each other, so in this method the crystal would order only below about 10 K, if at all, unless other pairs of spins couple more strongly.", "The crystal's relaxation moved far from the starting structure.", "Through its 4 Cl, Ag shares corners with 4 Ag (Ag–Cl–Ag 97°) and 4 Mn. Through its 4 Cl, Mn shares corners with 8 Ag.", "Another structure of this formula, one built by analogy in space group Cmmm, lies 80 meV per atom below the crystal. That structure has a formation energy of −1.037 eV per atom and 23.0 Å³ per atom, and is listed with 7 atoms in its primitive cell. On its own mesh of k-points, that structure's gap is 2.0 eV in r²SCAN+U+rVV10 (a full calculation may find another magnetic order, and a gap that differs by about 1 eV).", "The magnetic order is undecided, since the lowest states are too close to rank with confidence.", "The gap depends on the order: in r²SCAN+U+rVV10 and on the same k-points, another state, with a net moment of 5.0 μB per formula unit, has a gap that is 0.25 eV narrower.", "Occupations of the d shells' natural orbitals, out of 1 for each spin, with U = 1.7 eV on Mn: Mn, majority 1.00 × 2, 0.99 × 3 and minority 0.08, 0.07 × 2, 0.03 × 2."]}, "run_times": {"relaxation_and_ground_state": ["The learned potential PET-OMat, first guess at the structure, which DFT may not use (7 atoms): 6 s on 4 vCPUs (AMD EPYC).", "r²SCAN+U+rVV10 single point, 11 runs (spin-polarised): from 13 s (7 atoms, 64 k-points, light settings) to 33 s (14 atoms, 64 k-points, light settings) on 4 vCPUs (Intel Xeon), summing to 3.7 min.", "r²SCAN+U+rVV10 single point, 3 runs (14 atoms, spin-polarised): from 17 s (36 k-points, light settings) to 26 s (128 k-points) on 16 vCPUs (Intel Xeon), summing to 61 s.", "r²SCAN+U+rVV10 relaxation, 2 runs (7 atoms, 75 k-points, spin-polarised): 16 s (2 steps) and 34 s (10 steps) on 4 vCPUs (Intel Xeon).", "r²SCAN+U+rVV10 single point with band energies, 2 runs (14 atoms, 128 k-points, spin-polarised): 24 s (bands at 11 k-points) and 56 s (bands at 65 k-points) on 16 vCPUs (Intel Xeon).", "Together these used 56 vCPU-minutes."]}}